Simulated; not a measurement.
{"property": "core-level binding energies and their shifts (XPS)", "surface": "α-cristobalite SiO₂(101) with 4.9 single silanols per nm²", "species": "What this step leaves on the surface.", "step": "Addition across a double bond, on α-cristobalite SiO₂(101) with 4.9 single silanols per nm²: first VOCl₃ binds at O–H and loses Cl as HCl; and in this step H₂O adds across the grafted group's double bond to O", "equation": "O–VOCl₂* + H₂O → O–VCl₂(OH)₂*", "notation": "A star marks what is bound to the surface. The atoms before a grafted atom count the surface's hydrogens that its ligands have taken, and it may be bonded to more.", "molecules": ["VOCl₃, trichlorooxovanadium", "H₂O, water"], "structure_from": "r²SCAN+rVV10 in our DFT code relaxed it, after a search with a learned potential. In that functional the step's energy is +0.08 eV, where a negative one is downhill. That doesn't show that the step occurs, and the product may have lower forms.", "series": ["Core levels after a step on α-cristobalite SiO₂(101) with 4.9 single silanols per nm²: first MOCl₃ binds at O–H and loses Cl as HCl; and in this step H₂O adds across the grafted group's double bond to O, changing the central atom M"], "slab": "The slab was cut from the bulk crystal, with two sheets of tetrahedra. Its lowest layers are held at the bulk's places, and their cut bonds are capped with H. Its top was annealed with the learned potential PET-MAD-S 1.6, and r²SCAN+rVV10 then chose among several forms. Here its cell has 66 O, 32 Si, 17 H, V and 2 Cl in all, on 1.63 nm², which makes 0.61 of the added species per nm².", "definition": "A binding energy is the energy that takes one electron out of that atom's core shell, with the other electrons relaxed and the nuclei held, as in the main line of an X-ray photoelectron spectrum (XPS). It counts from the clean face's vacuum level, with the substrate's own lines held where they are on the clean face, as spectra are aligned in practice. A measured spectrum counts from the sample's Fermi level, and so lies several eV lower, so it's the distances between the lines here, the substrate's included, that compare with one. A shift is this line less the other, so that a positive one is a higher binding energy. Its initial-state part is the change in the depth of the shell's Kohn–Sham level without a hole, and its final-state part is the rest, which is negative where the hole is better screened. Satellites, multiplets and vibrations are left out.", "method": "Plane-wave PAW DFT in VASP 6.6.1, in r²SCAN, HSE06 and PBEsol, all on that one structure, with a cutoff of 450 eV, real-space projectors, Gaussian smearing of 0.05 eV, the Γ point, and the Coulomb kernel cut off across the vacuum. The PAW files are O, Si_GW, H, V_sv and Cl_GW. Each energy is the difference of two self-consistent total energies, with and without the hole (ΔSCF). The hole is spherical and has no spin, and the rest of the core is frozen. The runs have no spin. The electron leaves the slab. Our own classical correction turns the thin slab, with a hole in every cell, into a thick solid with one hole. It treats the hole as a charge in a layered dielectric (after Komsa and Pasquarello, Phys. Rev. Lett. 110, 095505, 2013), whose permittivity is the slab's own answer to a field in r²SCAN. With a hole the bands' fillings are held, with few or no empty bands, so VASP's warnings of too few bands and of their order are expected. The energy is minimised until a step gains under 3 meV, or for at most 16 steps (twice, if those still gain over 30), in PBEsol from the ground state's orbitals, and then in each other functional from the last one's. That aims at the state which grows out of the ground state, though where the hole pulls an empty level down, electrons can drift into it. Charges are Bader's, from critic2, and count the hole's own. They're only a rough guide to a shift, since a hole makes its atom's basin swell, and the border between two atoms of one element moves easily. So a species' gain of Bader electrons overstates what the hole draws from the slab, most of all where its atom is bonded to the surface. A bond here is a distance within about 0.4 Å of the sum of two covalent radii.", "scale": "The calculation gives only differences, so each functional is made to match one measured line of each element, which no shift depends on: V 2p3/2 at 512.1 eV from the Fermi level in vanadium (as given by the X-Ray Data Booklet), with HSE06 made to match r²SCAN on VOCl3 gas instead; Cl 2p3/2 at 207.39 eV in HCl gas (as given by Beach, 1985); O 1s at 539.9 eV in H2O gas (as given by Ozaki et al., 2016); Si 2p3/2 at 107.1 eV in SiH4 gas (our estimate from the 107.3 eV that Ozaki et al., 2016 give for Si 2p, which we take for the doublet's centre). ", "known_errors": "Our lab check was on OH, water and small molecules on oxides, half of them on TiO₂. r²SCAN missed 14 measured shifts between two lines of one element in one sample by 0.30 eV on average, or 11% of their mean size (HSE06 by 0.31 eV and PBEsol by 0.29 eV), and by 1.1 at most, and had the right sign in 14 of the 14 of 0.2 eV or more. It missed 4 distances between lines of unlike elements by 0.34 eV on average, or 0.16% (HSE06 by 0.26 eV and PBEsol by 0.53 eV), and by 0.5 at most. That met our own marks. It had no case like this one, with such a species on this sort of substrate, so these values' errors may be larger. A transition metal's own line in a compound is less sure: r²SCAN missed 6 measured shifts of Ti, Cr, Fe and Co between gases by 0.45 eV on average, or 18% (HSE06 by 0.30 eV). The scale of V is set in a metallic crystal, and carries over to other materials less well. On such scales r²SCAN's binding energies of gases were off from measurements by -0.1 to +0.1 eV for Sn, -1.2 to -0.3 eV for Ti, -1.1 to -0.3 eV for Cr, +0.3 to +0.4 eV for Fe and +0.2 to +0.9 eV for Co (at most 0.3%), and no other element was tested. A distance between such a line and another element's has that error too, and shifts between like compounds should be surer. On the molecules by which we chose the PAW files, r²SCAN's shifts differed on average from those of all-electron PySCF, whose whole core relaxes, by 0.21 eV for V (5%; 2 molecules; 0.01 eV in the final-state part alone), 0.09 eV for Cl (3%; 7 molecules; 0.03 eV in the final-state part alone), 0.03 eV for O (2%; 8 molecules; 0.05 eV in the final-state part alone) and 0.18 eV for Si (7%; 6 molecules; 0.11 eV in the final-state part alone). In tests on a few insulators and semiconductors, a line moved by 0.03 eV on average and 0.16 at most with the holes twice as far apart, at the same coverage (21 holes, in PBEsol); by 0.03 eV on average and 0.10 at most with a thicker slab (9 holes, in PBEsol); by 0.01 eV on average and 0.08 at most with a finer k-mesh (15 holes, in PBEsol); by 0.03 eV on average and 0.13 at most with a cutoff of 600 eV and exact projectors (9 holes, in r²SCAN). Between our thin slabs of one compound, the distance of the substrate's own lines from each other varies by up to about 0.4 eV (0.7 in SrTiO₃). No shift of a surface species from a free molecule was checked against measurements, and such a one also has the error of the face's vacuum level. The lines are for this coverage, and include the field of the species in the other cells. In three PBEsol tests outside metals, a quarter of the coverage moved a line by 0.14 to 0.37 eV, or 14 to 27% of the species' change to the vacuum level. A line also depends on its structure: bonds 0.02 Å shorter moved one molecule's Hf 4f by 0.22 eV.", "substrate": {"about": "Its own lines are of a hole on one atom near the clean slab's middle, which is only 4 Å under its outermost atoms, moved by their initial-state shifts to the mean of that element's atoms there.", "binding_energy_eV": {"Si 2p3/2": {"r²SCAN": 108.64, "HSE06": 108.69, "PBEsol": 108.4}, "O 1s": {"r²SCAN": 537.97, "HSE06": 537.95, "PBEsol": 537.94}}, "electronic_permittivity_in_the_slab's_middle_in_r²SCAN": 2.2, "change_of_the_vacuum_level_from_the_clean_face's_in_r²SCAN_eV": 0.16}, "lines": [{"line": "V 2p3/2", "atom": "V1", "which_is": "V in Cl2H2O2V, bonded to 2 O and 2 Cl, and to O of the surface", "atoms_like_it_with_itself": 1, "bond_lengths_ang": {"O": [1.72, 1.82], "Cl": [2.13, 2.38], "surface O": [1.75]}, "height_over_the_clean_face's_outermost_heavy_atom_ang": 1.5, "rerun": "So r²SCAN and HSE06 were run again from r²SCAN's own ground state, which stops sooner, with less of that transfer, and those are the values here. Where a transfer is real, the first value may be the better one. PBEsol's correction for the images takes the new dipole too. At first r²SCAN gave 523.87 eV.", "doubt": "Its energy was slow to settle, probably as electrons drifted into a level that the hole pulls down. So every functional's value may include some or all of that transfer, and a measured line may be split, or lie higher. ", "binding_energy_eV": {"r²SCAN": 523.97, "HSE06": 524.22, "PBEsol": 523.36}, "shifts": [{"from": "free VOCl3's V bonded to O and 3 Cl", "eV": {"r²SCAN": -0.46, "HSE06": -0.21, "PBEsol": -0.55}, "initial-state_part_in_r²SCAN_eV": 0.81, "final-state_part_in_r²SCAN_eV": -1.27}], "in_r²SCAN": {"bader_charge_without_and_with_the_hole_e": [2.2, 1.86], "species'_gain_of_bader_electrons_with_the_hole": 0.45, "correction_for_the_hole's_images_already_included_eV": 2.18}}, {"line": "Cl 2p3/2", "atom": "Cl2", "which_is": "Cl in Cl2H2O2V, bonded to V", "atoms_like_it_with_itself": 1, "bond_lengths_ang": {"V": [2.38]}, "hydrogen_bonds": ["accepted from O, 2.27 Å from the H"], "height_over_the_clean_face's_outermost_heavy_atom_ang": 2.6, "binding_energy_eV": {"r²SCAN": 204.14, "HSE06": 204.22, "PBEsol": 204.18}, "shifts": [{"from": "free VOCl3's Cl bonded to V", "eV": {"r²SCAN": -2.09, "HSE06": -2.04, "PBEsol": -2.06}, "initial-state_part_in_r²SCAN_eV": -1.37, "final-state_part_in_r²SCAN_eV": -0.72}], "in_r²SCAN": {"bader_charge_without_and_with_the_hole_e": [-0.59, 0.07], "species'_gain_of_bader_electrons_with_the_hole": 0.23, "correction_for_the_hole's_images_already_included_eV": 2.26}}, {"line": "Cl 2p3/2", "atom": "Cl3", "which_is": "Cl in Cl2H2O2V, bonded to V", "atoms_like_it_with_itself": 1, "bond_lengths_ang": {"V": [2.13]}, "height_over_the_clean_face's_outermost_heavy_atom_ang": 3.1, "binding_energy_eV": {"r²SCAN": 205.19, "HSE06": 205.32, "PBEsol": 205.15}, "shifts": [{"from": "free VOCl3's Cl bonded to V", "eV": {"r²SCAN": -1.04, "HSE06": -0.94, "PBEsol": -1.09}, "initial-state_part_in_r²SCAN_eV": -0.17, "final-state_part_in_r²SCAN_eV": -0.87}], "in_r²SCAN": {"bader_charge_without_and_with_the_hole_e": [-0.38, 0.16], "species'_gain_of_bader_electrons_with_the_hole": 0.23, "correction_for_the_hole's_images_already_included_eV": 2.27}}, {"line": "O 1s", "atom": "O4", "which_is": "O in Cl2H2O2V, bonded to H and V", "atoms_like_it_with_itself": 2, "bond_lengths_ang": {"H": [0.97], "V": [1.82]}, "hydrogen_bonds": ["accepted from O, 1.77 Å from the H"], "height_over_the_clean_face's_outermost_heavy_atom_ang": 1.3, "binding_energy_eV": {"r²SCAN": 537.47, "HSE06": 537.51, "PBEsol": 537.46}, "shifts": [{"from": "the substrate's own line", "eV": {"r²SCAN": -0.51, "HSE06": -0.44, "PBEsol": -0.49}, "initial-state_part_in_r²SCAN_eV": 0.41, "final-state_part_in_r²SCAN_eV": -0.92}, {"from": "free H2O's O bonded to 2 H", "eV": {"r²SCAN": -2.43, "HSE06": -2.39, "PBEsol": -2.44}, "initial-state_part_in_r²SCAN_eV": 1.0, "final-state_part_in_r²SCAN_eV": -3.43}], "in_r²SCAN": {"bader_charge_without_and_with_the_hole_e": [-1.13, -0.78], "species'_gain_of_bader_electrons_with_the_hole": 0.2, "range_of_the_like_atoms'_initial-state_shifts_from_this_one_eV": [0.0, 0.28], "correction_for_the_hole's_images_already_included_eV": 2.21}}, {"line": "O 1s", "atom": "O5", "which_is": "surface O bonded to Si, and to V of the species", "atoms_like_it_with_itself": 1, "bond_lengths_ang": {"Si": [1.63], "species V": [1.75]}, "height_over_the_clean_face's_outermost_heavy_atom_ang": 0.1, "binding_energy_eV": {"r²SCAN": 537.28, "HSE06": 537.31, "PBEsol": 537.31}, "shifts": [{"from": "the substrate's own line", "eV": {"r²SCAN": -0.69, "HSE06": -0.64, "PBEsol": -0.63}, "initial-state_part_in_r²SCAN_eV": 0.49, "final-state_part_in_r²SCAN_eV": -1.18}], "in_r²SCAN": {"bader_charge_without_and_with_the_hole_e": [-1.25, -0.79], "correction_for_the_hole's_images_already_included_eV": 2.15}}], "agreement_of_the_functionals": {"shifts_whose_sign_they_agree_on": 6, "shifts_whose_sign_they_disagree_on": 0, "their_mean_span": "0.12 eV, or 10% of the shifts' mean size"}, "clean_face's_top_atoms'_binding_energies_in_r²SCAN_eV": ["O bonded to H and Si, 0.3 Å deep: 538.52", "O bonded to 2 Si, 1.3 Å deep: 538.13", "O bonded to 2 Si, 1.9 Å deep: 538.04", "O bonded to 2 Si, 2.9 Å deep: 537.98"], "structure": {"about": "In Å, with z along the outward normal. The atoms with lines are numbered, and the rest of the species and the slab's nearest atoms follow.", "cell_ang": [[12.857, 0.0, 0.0], [-2.052, 12.692, 0.0], [0.0, 0.0, 22.0]], "atoms": ["V1 0.00 0.00 0.00", "Cl2 -0.02 -2.08 1.15", "Cl3 0.08 1.34 1.65", "O4 -1.77 -0.41 -0.14", "O5 -0.20 1.07 -1.37", "H -2.01 -1.22 0.33", "O 1.65 -0.39 -0.28", "H 2.17 -1.20 -0.51", "Si 0.01 1.72 -2.85", "H -3.01 0.33 -1.16", "O 3.44 -2.13 -1.38", "H -0.10 -2.80 -1.00", "H 3.48 -3.09 -1.31", "O -1.33 2.54 -3.22", "O 1.27 2.71 -2.79", "O 0.19 0.54 -3.94", "O -3.66 0.72 -1.78", "O 2.42 -0.62 -3.25", "O -0.01 -2.36 -1.86", "Si 3.72 -1.48 -2.85", "O -3.00 -1.36 -3.31"]}, "run_times": ["the ground state of a slab in VASP, in PBEsol and then r²SCAN and then HSE06, with its answer to a field (118 atoms): 1,291 s on 16 vCPUs (Intel Xeon).", "a core hole of a slab in VASP, in PBEsol and then r²SCAN and then HSE06, 5 runs (118 atoms): 778 to 1,351 s each on 16 vCPUs (AMD EPYC, Intel Xeon).", "a core hole of a slab in VASP, in r²SCAN and then HSE06 (118 atoms): 955 s on 16 vCPUs (Intel Xeon)."]}